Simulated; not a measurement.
{"formula": "NiCu3", "space_group": "Pm-3m", "property": "vacancy", "of": {"defect": "Ni vacancy", "charge": 0}, "method": {"name": "r²SCAN supercell, relaxed in a fixed cell", "program": "dft", "known_error": "In 25 pure metals the vacancy's energy was 0.3 eV from the measured one on average and up to 1.1 eV off; no alloy or metallic compound was checked, and of magnetic compounds only two oxides, whose O vacancies were 0.3 and 0.9 eV too high."}, "notes": ["It is in a supercell of 64 atoms that repeats every 10.0 Å."], "caution": "Some of these results are doubtful; see the notes after them.", "values": {"formation_energy_with_its_atom_put_in_its_element_eV": 1.03, "the_same_with_no_atom_moved_eV": 1.06, "element_as": "ferromagnetic fcc Ni (space group Fm-3m)", "change_of_net_moment_muB": 0.0}, "structure": {"cell": {"a": 3.544}, "sites": [["Ni", "1a", 0, 0, 0], ["Cu", "3c", 0, 0.5, 0.5]], "relaxed_in": "r²SCAN", "starting_structure": "an ordered model of a disordered alloy, made by putting other elements into a structure from the Materials Project or the Crystallography Open Database and relaxing it with the learned potential PET-OMat"}, "ground_state": {"method": "r²SCAN", "program": "dft", "energy_above_hull_meV_per_atom": 32, "magnetic_order": "none"}, "notes_on_the_results": {"notes": ["Relaxing moves the nearest atoms: 12 Cu by 0.02 Å inwards on average.", "A learned potential (PET-OMat) gave DFT its first guess, and found no other low minimum by pushing the atoms around this vacancy.", "The crystal lies above a mixture that has elemental Ni, so Ni's chemical potential in it may be above the element's, which would raise the energy by as much.", "The remaining notes are on the crystal's structure and ground state.", "Another structure of this formula, one built by analogy with a form of PdCu₃, in space group P4/mmm, lies 6 meV per atom below the crystal."]}, "run_times": {"this_property": ["The learned potential PET-OMat, relaxations of a supercell with a vacancy (63 atoms, 1 defect position): 37 s on 16 vCPUs (AMD EPYC).", "r²SCAN relaxation in a fixed cell, 2 runs (3×3×3 k-mesh, 4 steps): 16 s (64 atoms) and 19 s (63 atoms) on 16 vCPUs (AMD EPYC).", "r²SCAN single point, 3 runs (63 atoms): from 32 s (3×3×3 k-mesh, spin-polarised) to 66 s (6×6×6 k-mesh) on 16 vCPUs (AMD EPYC), summing to 2.2 min.", "r²SCAN single point, 3 runs: from 4 s (4 atoms, 432 k-points) to 48 s (63 atoms, 3×3×3 k-mesh) on 4 vCPUs (AMD EPYC), summing to 58 s.", "Together these used 58 vCPU-minutes.", "Its runs, timed or not, include those on the perfect crystal, but not any shared ones behind its element's energy."]}}